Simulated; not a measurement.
{"formula": "Ti3PdC", "space_group": "Imma", "property": "electric field gradients and quadrupole couplings", "method": {"name": "r²SCAN", "program": "our DFT code", "known_error": "In our tests on 74 crystals, 83 quadrupole couplings of various elements lay typically 10% from the measured ones, and within 25% four times in five, though small ones can be far off."}, "notes": ["The gradients are for atoms at rest. Vzz is the tensor's principal value of largest size. A coupling is the size of eQVzz/h, for the isotope's tabulated quadrupole moment Q (Stone, IAEA, INDC(NDS)-0833, 2021). A site's number counts its element's sites in the structure's order.", "The gradient at Pd is what is left of large parts that cancel. In our repeats of gradients over 0.3 × 10²¹ V/m² that passed our other checks, our DFT code's and VASP's sizes differed by over a quarter at 3 of 36 sites of Pd and 12 of 55 of Pt."], "caution": "Some of these results are doubtful; see the notes after them.", "structure": {"cell": {"a": 5.925, "b": 8.234, "c": 5.827}, "sites": [["Ti", "4e", 0, 0.25, 0.0814], ["Ti", "8g", 0.25, 0.5427, 0.25], ["Pd", "4e", 0, 0.25, 0.5079], ["C", "4a", 0, 0, 0]], "relaxed_in": "r²SCAN", "starting_structure": "a calculated one from the Open Quantum Materials Database"}, "values": {"sites": {"Ti1": {"Vzz_1e21_V_per_m2": -9.16, "asymmetry": 0.0, "Vzz_axis": "along b", "isotope": "49Ti", "quadrupole_coupling_size_MHz": 54.7, "highest_NQR_line_MHz": 11.7}, "Ti2": {"Vzz_1e21_V_per_m2": -9.87, "asymmetry": 0.23, "Vzz_axis": "towards a neighbouring C", "isotope": "49Ti", "quadrupole_coupling_size_MHz": 58.9, "highest_NQR_line_MHz": 12.6}, "Pd": {"Vzz_1e21_V_per_m2": -5.16, "asymmetry": 0.77, "isotope": "105Pd", "quadrupole_coupling_size_MHz": 82.4, "highest_NQR_line_MHz": 22.6}, "C": {"Vzz_1e21_V_per_m2": -0.15, "asymmetry": 0.43}}}, "ground_state": {"method": "r²SCAN", "program": "our DFT code", "energy_above_hull_meV_per_atom": 0, "magnetic_order": "none"}, "notes_on_the_results": {"notes": ["At Pd and C, a coarser mesh of k-points may change the gradient by up to a quarter, or by 0.04 × 10²¹ V/m² where it is small."]}, "run_times": {"this_property": ["Our DFT code, r²SCAN single point with electric field gradients, 2 runs (10 atoms): 7 s (11×11×11 k-mesh) and 28 s (14×14×14 k-mesh) on 16 vCPUs."]}}